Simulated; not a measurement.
{"formula": "YSnF7", "space_group": "P2_1", "property": "large polarons", "method": {"name": "r²SCAN, by Fröhlich's model and Feynman's solution of it, from the band masses, the Born charges and the vibrations at Γ", "program": "dft", "known_error": "In our tests on six simple semiconductors and halides, the electrons' coupling lay within 20% of the value that follows from measurements in five (listed by Devreese, arXiv:cond-mat/0004497) and was half of it in CuCl (whose measured phonon we took from memory), and holes, edges of d or f bands and compounds of Pb, Bi or Po weren't tested."}, "notes": ["Spin–orbit coupling is left out. Where an edge is made of the levels of Sn, other than s levels, it can change that carrier's mass severalfold, and the other values change with the mass.", "Masses are in electron masses, at the polar phonons' energy from each band edge, and α is the Fröhlich coupling. The model leaves out short-range forces, which can trap a carrier whatever its α.", "Here k is in the reciprocal vectors of the cell that is given.", "The remaining notes are on the crystal's structure and ground state.", "A real form can lie above another if it is made at high pressure or temperature. DFT can also misrank two forms, as r²SCAN puts rutile above anatase, and hcp Co above bcc.", "The gap of a halide in r²SCAN is typically 25 to 35% too narrow, by our tests."], "caution": "Some of these results are doubtful; see the notes after them.", "values": {"electron_frohlich_coupling": 4.78, "electron_polaron_binding_meV": 248, "electron_polaron_mass_m_e": 2.9, "hole_frohlich_coupling": null, "hole_polaron_binding_meV": null, "hole_polaron_mass_m_e": null, "mean_longitudinal_polar_phonon_meV": 48}, "structure": {"cell": {"a": 5.962, "b": 5.676, "c": 8.132, "beta": 102.7}, "sites": [["Y", "2a", 0.1565, 0, 0.1882], ["Sn", "2a", 0.3121, 0.0086, 0.7257], ["F", "2a", 0.0395, 0.7011, 0.0199], ["F", "2a", 0.0534, 0.7873, 0.7064], ["F", "2a", 0.1092, 0.2877, 0.7086], ["F", "2a", 0.2657, 0.0018, 0.4796], ["F", "2a", 0.3693, 0.0091, 0.9731], ["F", "2a", 0.4331, 0.7316, 0.2678], ["F", "2a", 0.4561, 0.2548, 0.2595]], "relaxed_in": "r²SCAN", "starting_structure": "a calculated one from the Alexandria database"}, "ground_state": {"method": "r²SCAN", "program": "dft", "energy_above_hull_meV_per_atom": 8, "magnetic_order": "none"}, "notes_on_the_results": {"notes": ["ε∞ is 2.16 and ε₀ is 6.31, and 1/ε∞ − 1/ε₀, as a mean over directions, is 0.305. The longitudinal polar modes that screen most lie between 31 and 80 meV.", "Electrons, at Γ: the conductivity mass is 0.81, and α uses ⟨√m⟩² = 0.81. Summed over the polar modes, α is 4.78, and with a mean phonon of 48 meV the length √(ħ/2mω) is 9.8 Å. The polaron is bound by 248 meV, and its mass is 2.9.", "Holes, at Γ: the conductivity mass is 13, and α uses ⟨√m⟩² = 23. Summed over the polar modes, α is 25.19, and with a mean phonon of 48 meV the length √(ħ/2mω) is 1.9 Å. The polaron is bound by 3380 meV, and its mass is 630000. With the band's anisotropy, the coupling is taken to add to the polaron's mass as α = 39.77 would in a round band. By direction and band, the masses run from about 4.9 to 290 or more, so one mass stands for them only roughly. The polaron's binding and mass are unsure, since so strongly coupled a carrier may well trap itself and hop, which a large polaron's model doesn't describe. None of these numbers for the holes counts as a value, since in r²SCAN another valley at a point near k = (0.23, 0, 0.1), or a flat stretch of the band, lies within 0.05 eV of their edge, and the model leaves that out.", "The remaining notes are on the crystal's structure and ground state.", "The crystal lies 8 meV per atom above another structure of this formula, one from the Materials Project in space group P2_1/c."]}, "run_times": {"this_property": ["r²SCAN DFPT Γ-point phonons, permittivity and Born charges with their ground state (18 atoms, 36 k-points, further k-points of its own for the field's response): 92 s on 16 vCPUs (Intel Xeon).", "r²SCAN single point with band energies (18 atoms, 36 k-points, bands at 105 k-points): 31 s on 16 vCPUs (Intel Xeon).", "r²SCAN single point with band energies, 2 runs (18 atoms, 36 k-points, bands at 20 k-points): 21 to 22 s each on 4 vCPUs (Intel Xeon).", "Together these used 36 vCPU-minutes."]}}